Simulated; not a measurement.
{"formula": "NbV3C2As2", "space_group": "P3m1", "property": "plasma frequency and Fermi velocity", "method": {"name": "r²SCAN", "program": "The DFT code and BoltzTraP2 26.3.1", "known_error": "In our tests on 28 metals, its plasma frequencies missed the measured ones by 13% in the median and were mostly too high, most of all in the magnets Fe and FeSn, at 1.7 and 2.6 times the measured."}, "notes": ["BoltzTraP2 interpolated the bands from 216 irreducible k-points. The sums over the Fermi surface are at 300 K, without spin–orbit coupling. The plasma frequency is Drude's, unscreened. All electrons are taken to have one mean free path λ, which isn't calculated. Correlations that make electrons heavier are left out."], "structure": {"cell": {"a": 3.174, "c": 11.4}, "sites": [["Nb", "1a", 0, 0, 0], ["V", "1a", 0, 0, 0.322], ["V", "1b", "1/3", "2/3", 0.4985], ["V", "1b", "1/3", "2/3", 0.8073], ["C", "1c", "2/3", "1/3", 0.4105], ["C", "1c", "2/3", "1/3", 0.8936], ["As", "1a", 0, 0, 0.6529], ["As", "1b", "1/3", "2/3", 0.1692]], "relaxed_in": "r²SCAN", "starting_structure": "a calculated one from the Open Quantum Materials Database"}, "values": {"plasma_frequency_eV": 4.06, "rms_fermi_velocity_1e5_m_per_s": 3.95, "resistivity_times_mean_free_path_1e-16_ohm_m2": 12.4, "lowest_plasma_frequency_eV": 3.86, "highest_plasma_frequency_eV": 4.44, "resistivity_times_mean_free_path_along_best_axis_1e-16_ohm_m2": 10.7, "resistivity_times_mean_free_path_along_worst_axis_1e-16_ohm_m2": 13.5}, "ground_state": {"method": "r²SCAN", "program": "dft", "energy_above_hull_meV_per_atom": 41, "magnetic_order": "none"}, "notes_on_the_results": {"notes": ["The plasma frequency is 3.86 eV in the ab plane and 4.44 along c, with a root mean square of 4.06. On their own k-mesh, these sums have 0.50 states per eV and atom at the Fermi level.", "The resistivity times λ is 13.5 × 10⁻¹⁶ Ω m² in the ab plane and 10.7 along c, with a harmonic mean of 12.4."]}, "run_times": {"this_property": ["r²SCAN single point with band energies, 2 runs (8 atoms, 576 k-points): 25 s (bands at 100 k-points) and 31 s (bands at 216 k-points) on 4 vCPUs (AMD EPYC).", "r²SCAN single point with band energies (8 atoms, 576 k-points, bands at 320 k-points): 13 s on 16 vCPUs (AMD EPYC).", "BoltzTraP2, band interpolation and Boltzmann transport, 2 runs (8 atoms): 4 s (5 bands, 100 irreducible k-points) and 4 s (6 bands, 216 irreducible k-points) on 4 vCPUs (AMD EPYC).", "Together these used 7.7 vCPU-minutes."]}}